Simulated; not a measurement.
{"formula": "C7H3OClF2", "space_group": "P-1", "property": "band gap", "method": {"name": "HSE06, without phonons or spin–orbit coupling, but for the values that name the coupling", "program": "dft", "known_error": ""}, "notes": ["HSE06's band edges were sought on its k-mesh, at points where the ground state's bands lie at or near their edges, and where its own levels pointed to a narrower gap. So a place that symmetry doesn't fix is usually taken from those bands, and is only rough.", "Coordinates of k are in the reciprocal axes of the conventional cell."], "structure": {"cell": {"a": 6.793, "b": 6.989, "c": 7.977, "alpha": 95.18, "beta": 104.26, "gamma": 116.26}, "sites": [["C", "2i", 0.0497, 0.2667, 0.4319], ["C", "2i", 0.1345, 0.2745, 0.6107], ["C", "2i", 0.1567, 0.2381, 0.313], ["C", "2i", 0.3332, 0.2528, 0.6749], ["C", "2i", 0.3546, 0.2166, 0.3755], ["C", "2i", 0.411, 0.2509, 0.8632], ["C", "2i", 0.442, 0.2246, 0.5535], ["H", "2i", 0.0863, 0.2322, 0.174], ["H", "2i", 0.404, 0.7917, 0.3985], ["H", "2i", 0.4387, 0.1934, 0.2827], ["O", "2i", 0.309, 0.241, 0.9671], ["Cl", "2i", 0.3098, 0.7361, 0.0627], ["F", "2i", 0.0202, 0.3017, 0.7156], ["F", "2i", 0.1441, 0.7166, 0.6228]], "relaxed_in": "r²SCAN+rVV10", "starting_structure": "a measured one from the Crystallography Open Database"}, "values": {"band_gap_eV": 3.83, "gap_type": "indirect", "valence_top_at": "zone-boundary point k = (0, 0.5, −0.5)", "conduction_bottom_at": "near k = (0.06, 0.2, 0.38)", "least_direct_gap_eV": 3.87, "least_direct_gap_at": "near k = (0.02, −0.57, 0.35)", "band_gap_with_spin_orbit_eV": 3.83}, "ground_state": {"method": "r²SCAN+rVV10", "program": "dft", "energy_above_hull_meV_per_atom": 282, "band_gap_eV": 2.99, "magnetic_order": "none"}, "notes_on_the_results": {"notes": ["Spin–orbit coupling doesn't change the gap in r²SCAN on this structure, and so is taken not to change HSE06's.", "The remaining notes are on the crystal's structure and ground state.", "Its volume ends 5% smaller than in the measured structure from which it began. The calculation leaves out thermal and zero-point expansion."]}, "run_times": {"this_property": ["HSE06 single point with band energies (28 atoms, 32 k-points, bands at 3 k-points): 21 s on 16 vCPUs (AMD EPYC).", "r²SCAN single point (28 atoms, 32 k-points): 11 s on 4 vCPUs (AMD EPYC).", "r²SCAN single point (28 atoms, 120 k-points): 12 s on 16 vCPUs (AMD EPYC).", "r²SCAN single point with band energies, 3 runs (28 atoms, 32 k-points): from 4 s (bands at 15 k-points) to 16 s (bands at 141 k-points) on 16 vCPUs (AMD EPYC), summing to 30 s.", "r²SCAN+SOC single point with band energies (28 atoms, 32 k-points, with a search for the band edges over many further k-points): 16 s on 16 vCPUs (AMD EPYC).", "Together these used 22 vCPU-minutes.", "Of these, the runs added for a study of the band edges with spin–orbit coupling (methods run: r²SCAN, r²SCAN+SOC) used 16 vCPU-minutes.", "A calculation may also rest on runs that weren't added for it."]}}